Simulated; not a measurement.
{"formula": "Ba2FeReO6", "space_group": "I4/mmm", "property": "magnetocrystalline anisotropy and orbital moments", "method": {"name": "r²SCAN with spin–orbit coupling, by second variation with a local stand-in for r²SCAN's exchange–correlation kernel in the spins' response", "program": "dft", "known_error": "On 20 ferromagnetic metals in our tests, given their measured structures and orders, it had the measured easy direction for 15 and the anisotropy constant within a factor of two for 10, but another order can reverse its sign."}, "notes": ["These values belong to the calculated collinear order, which may well not be the real one, and another order would have others.", "The finest k-mesh has 2,744 points, with 83 empty bands and a smearing of 0.1 eV.", "An element's sites are numbered as they come in the structure.", "The remaining notes are on the crystal's structure and ground state.", "A non-collinear magnetic order, of which none was calculated, may be lower.", "The magnetic orders were compared without spin–orbit coupling, which is strong on Re, and can change which is lowest.", "r²SCAN+U can choose the wrong magnetic order, or give one to a crystal that really has none.", "With a U, an order of the d orbitals can distort a crystal far more than it really does."], "caution": "The crystal's structure or ground state is in some doubt; see the notes after the results.", "structure": {"cell": {"a": 5.789, "c": 8}, "sites": [["Ba", "4d", 0, 0.5, 0.25], ["Fe", "2a", 0, 0, 0], ["Re", "2b", 0, 0, 0.5], ["O", "4e", 0, 0, 0.2563], ["O", "8h", 0.2664, 0.2664, 0]], "relaxed_in": "r²SCAN+U (U = 2.5 eV on Fe)", "starting_structure": "a calculated one from the Materials Project"}, "values": {"anisotropy_constant_MJ_per_m3": null}, "ground_state": {"method": "r²SCAN+U", "program": "dft", "energy_above_hull_meV_per_atom": 0, "magnetic_order": "ferrimagnetic"}, "notes_on_the_results": {"notes": ["None of the figures below is given as a value, since it is an oxide or a halide that comes out as a metal, which is often false and then spoils the anisotropy.", "Spin–orbit coupling is added to the collinear state by second variation. In r²SCAN the spin moments within atomic spheres are Fe 3.59, Re −0.54, O1 0.05 μB. This calculation leaves out the U, so its moments and gap differ from the ground state's. The net spin moment gives μ₀M = 0.26 T. The magnetic atoms are taken to be those of Fe.", "The easy axis comes out as c. Spins at right angles to it, along [110], cost 0.88 meV per magnetic atom more, so K = 1.05 MJ/m³, to within about 0.39 from the k-points and their smearing.", "Orbital moments within atomic spheres, in second variation, with the spins along c and then along [110], and positive where parallel to the atom's spin: Fe 0.072 and 0.057; Re −0.191 and −0.192; O2 −0.003 and 0.005; O1 0.017 and −0.005 μB.", "The remaining notes are on the crystal's structure and ground state.", "The crystal's relaxation began in space group Fm-3m with 10 atoms in the primitive cell, and didn't keep that symmetry.", "The crystal comes out as a metal with its U, which suits insulators: a U favours moments, and an order of charges or orbitals that would open a gap can be missed.", "Spin–orbit coupling takes the ground state's density of states at the Fermi level from 0.28 to 0.20 per eV per atom."]}, "run_times": {"this_property": ["r²SCAN single point with force-theorem magnetic anisotropy (10 atoms, 7×7×7 k-mesh, spin-polarised): 56 s on 4 vCPUs (AMD EPYC).", "r²SCAN single point with force-theorem magnetic anisotropy (10 atoms, 7×7×7 k-mesh, 14×14×14 k-mesh for the non-self-consistent bands, spin-polarised): 55 s on 16 vCPUs (AMD EPYC).", "pymatgen, Ewald sums of magnetic dipoles: 1 s on 4 vCPUs (Intel Xeon).", "Together these used 18 vCPU-minutes."]}}